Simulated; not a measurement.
{"material": "amorphous Ga₂Mg₂O₅ on GaN", "family": "amorphous insulators on GaN and silicon carbide", "design": {"channel": "GaN", "host": "Mg", "guest": "Ga", "share": 0.5, "nitrogen": 0}, "what": "one periodic stack of amorphous Ga₂Mg₂O₅ and GaN(0001), with two interfaces", "formula": "Ga150Mg30H18N120O84", "method": "Quenched from the melt with the learned potential PET-MAD, and partly relaxed in r²SCAN with the channel's inner planes held. The barriers use this stack's line-up, HSE06 edges for the channel, and dielectric-dependent PBE0 edges for the vibrating glass. The channel is two mirrored halves, whose backs are capped with hydrogen and face each other across a gap.", "check_against_measurements": {"summary": "Barriers for holes were compared with 18 photoemission values from three groups, mostly of simple oxides on GaN. A change of insulator within one group's values was 0.63 eV off, against 1.03 eV for predicting no change, but among the metal oxides alone it was hardly better than predicting no change. Barriers for electrons failed the same check (1.6 eV off, no better than no change), and oxynitrides, the interface's own dipole and the other properties are unchecked.", "properties": {"barrier for holes": {"bar": "missed, with an error in a change of 0.63 eV, where 0.5 was allowed and predicting no change gives 1.03", "least_change_taken_as_resolved": "0.65 eV"}}, "failed": {"barrier for electrons": "an error in a change of 1.63 eV, against a bar of 0.50 and 1.60 for predicting no change"}}, "caveats": ["The hybrid's gaps of these glasses can miss those of real films by about 2 eV either way. Silica's is 9.9 eV against a measured 8.9 (Afanas'ev and Stesmans, 2000), and MgO's barriers on GaN are 2.3 eV for holes and 0.1 for electrons, against a measured 1.2 and 2.8 (Supardan and colleagues, 2019)."], "caution": "Some of these results are doubtful; see the notes after them.", "against_photoemission": "This very pair wasn't compared. In the check's Ga₂O₃ on GaN, the insulator's conduction edge over the channel's valence edge is 0.38 eV below one group's measured value, and the barrier for holes is within 0.1 eV of one group's measured value. In the check's MgO on GaN, the insulator's conduction edge over the channel's valence edge is 2.91 eV below one group's measured value, and the barrier for holes is 1.12 eV above one group's measured value. This design may miss by another amount.", "quench_ps": 14.1, "barriers_ev": {"electrons": 0.159, "holes": 1.84}, "r2scan_gap_at_one_k_point_ev": 2.129, "largest_force_left_ev_angstrom": 0.073, "structure_from_learned_potential": {"lattice_angstrom": [[9.567, 5.524, 0.0], [-9.567, 5.524, 0.0], [0.0, 0.0, 46.872]], "sites_fractional": [["Ga", 0.002, 0.5005, 0.5983], ["Ga", 0.1731, 0.8369, 0.5982], ["Ga", 0.0063, 0.0043, 0.5961], ["Ga", 0.172, 0.3362, 0.5991], ["Ga", 0.3396, 0.6706, 0.5982], ["Ga", 0.3405, 0.172, 0.6002], ["Ga", 0.5044, 0.5044, 0.5986], ["Ga", 0.6774, 0.843, 0.5973], ["Ga", 0.5027, 0.0053, 0.6011], ["Ga", 0.6724, 0.3404, 0.6], ["Ga", 0.8386, 0.6679, 0.5995], ["Ga", 0.8352, 0.1692, 0.5992], ["N", 0.1708, 0.6683, 0.5853], ["N", 0.338, 0.0047, 0.5853], ["N", 0.1752, 0.1707, 0.5846], ["N", 0.3377, 0.5036, 0.5846], ["N", 0.5068, 0.8408, 0.5856], ["N", 0.5051, 0.3377, 0.5857], ["N", 0.6734, 0.6723, 0.5853], ["N", 0.8398, 0.0071, 0.584], ["N", 0.669, 0.1711, 0.586], ["N", 0.8369, 0.5021, 0.5846], ["N", 0.0047, 0.8344, 0.5847], ["N", 0.0024, 0.3342, 0.5851], ["Ga", 0.167, 0.6667, 0.5434], ["Ga", 0.3343, 0.0011, 0.5437], ["Ga", 0.1687, 0.1678, 0.5432], ["Ga", 0.3337, 0.5002, 0.5433], ["Ga", 0.5008, 0.835, 0.5436], ["Ga", 0.5006, 0.3335, 0.5438], ["Ga", 0.6678, 0.6672, 0.5435], ["Ga", 0.834, 0.0013, 0.5427], ["Ga", 0.6667, 0.1672, 0.5441], ["Ga", 0.8334, 0.4999, 0.5433], ["Ga", 0.0004, 0.8327, 0.5432], ["Ga", 0.0002, 0.3331, 0.5435], ["N", 0.0, 0.5, 0.5295], ["N", 0.1667, 0.8333, 0.5295], ["N", 0.0, 0.0, 0.5295], ["N", 0.1667, 0.3333, 0.5295], ["N", 0.3333, 0.6667, 0.5295], ["N", 0.3333, 0.1667, 0.5295], ["N", 0.5, 0.5, 0.5295], ["N", 0.6667, 0.8333, 0.5295], ["N", 0.5, 0.0, 0.5295], ["N", 0.6667, 0.3333, 0.5295], ["N", 0.8333, 0.6667, 0.5295], ["N", 0.8333, 0.1667, 0.5295], ["Ga", 0.0, 0.5, 0.4878], ["Ga", 0.1667, 0.8333, 0.4878], ["Ga", 0.0, 0.0, 0.4878], ["Ga", 0.1667, 0.3333, 0.4878], ["Ga", 0.3333, 0.6667, 0.4878], ["Ga", 0.3333, 0.1667, 0.4878], ["Ga", 0.5, 0.5, 0.4878], ["Ga", 0.6667, 0.8333, 0.4878], ["Ga", 0.5, 0.0, 0.4878], ["Ga", 0.6667, 0.3333, 0.4878], ["Ga", 0.8333, 0.6667, 0.4878], ["Ga", 0.8333, 0.1667, 0.4878], ["N", 0.1667, 0.6667, 0.4741], ["N", 0.3333, 1.0, 0.4741], ["N", 0.1667, 0.1667, 0.4741], ["N", 0.3333, 0.5, 0.4741], ["N", 0.5, 0.8333, 0.4741], ["N", 0.5, 0.3333, 0.4741], ["N", 0.6667, 0.6667, 0.4741], ["N", 0.8333, 1.0, 0.4741], ["N", 0.6667, 0.1667, 0.4741], ["N", 0.8333, 0.5, 0.4741], ["N", 0.0, 0.8333, 0.4741], ["N", 1.0, 0.3333, 0.4741], ["Ga", 0.1667, 0.6667, 0.4324], ["Ga", 0.3333, 1.0, 0.4324], ["Ga", 0.1667, 0.1667, 0.4324], ["Ga", 0.3333, 0.5, 0.4324], ["Ga", 0.5, 0.8333, 0.4324], ["Ga", 0.5, 0.3333, 0.4324], ["Ga", 0.6667, 0.6667, 0.4324], ["Ga", 0.8333, 1.0, 0.4324], ["Ga", 0.6667, 0.1667, 0.4324], ["Ga", 0.8333, 0.5, 0.4324], ["Ga", 0.0, 0.8333, 0.4324], ["Ga", 1.0, 0.3333, 0.4324], ["N", 0.0, 0.5, 0.4187], ["N", 0.1667, 0.8333, 0.4187], ["N", 0.0, 0.0, 0.4187], ["N", 0.1667, 0.3333, 0.4187], ["N", 0.3333, 0.6667, 0.4187], ["N", 0.3333, 0.1667, 0.4187], ["N", 0.5, 0.5, 0.4187], ["N", 0.6667, 0.8333, 0.4187], ["N", 0.5, 0.0, 0.4187], ["N", 0.6667, 0.3333, 0.4187], ["N", 0.8333, 0.6667, 0.4187], ["N", 0.8333, 0.1667, 0.4187], ["Ga", 0.0, 0.5, 0.377], ["Ga", 0.1667, 0.8333, 0.377], ["Ga", 0.0, 0.0, 0.377], ["Ga", 0.1667, 0.3333, 0.377], ["Ga", 0.3333, 0.6667, 0.377], ["Ga", 0.3333, 0.1667, 0.377], ["Ga", 0.5, 0.5, 0.377], ["Ga", 0.6667, 0.8333, 0.377], ["Ga", 0.5, 0.0, 0.377], ["Ga", 0.6667, 0.3333, 0.377], ["Ga", 0.8333, 0.6667, 0.377], ["Ga", 0.8333, 0.1667, 0.377], ["N", 0.1667, 0.6667, 0.3633], ["N", 0.3333, 1.0, 0.3633], ["N", 0.1667, 0.1667, 0.3633], ["N", 0.3333, 0.5, 0.3633], ["N", 0.5, 0.8333, 0.3633], ["N", 0.5, 0.3333, 0.3633], ["N", 0.6667, 0.6667, 0.3633], ["N", 0.8333, 1.0, 0.3633], ["N", 0.6667, 0.1667, 0.3633], ["N", 0.8333, 0.5, 0.3633], ["N", 0.0, 0.8333, 0.3633], ["N", 1.0, 0.3333, 0.3633], ["H", 0.3333, 1.0, 0.3415], ["H", 0.1667, 0.1667, 0.3415], ["H", 0.3333, 0.5, 0.3415], ["H", 0.5, 0.8333, 0.3415], ["H", 0.6667, 0.6667, 0.3415], ["H", 0.6667, 0.1667, 0.3415], ["H", 0.8333, 0.5, 0.3415], ["H", 0.0, 0.8333, 0.3415], ["H", 1.0, 0.3333, 0.3415], ["Ga", 0.0008, 0.4945, 0.0004], ["Ga", 0.147, 0.8201, 0.0023], ["Ga", 0.9927, 0.0002, 0.0006], ["Ga", 0.1614, 0.3294, 0.0008], ["Ga", 0.3332, 0.6639, 0.9992], ["Ga", 0.3245, 0.1581, 0.0012], ["Ga", 0.4961, 0.4906, 0.001], ["Ga", 0.6653, 0.825, 0.9965], ["Ga", 0.4973, 0.9959, 0.9987], ["Ga", 0.6643, 0.3307, 0.0018], ["Ga", 0.8506, 0.6696, 0.0007], ["Ga", 0.8237, 0.1607, 0.0001], ["N", 0.1668, 0.6629, 0.0136], ["N", 0.3248, 0.988, 0.0124], ["N", 0.1615, 0.1643, 0.0144], ["N", 0.3293, 0.4974, 0.014], ["N", 0.5011, 0.8298, 0.0121], ["N", 0.4933, 0.3245, 0.0147], ["N", 0.6714, 0.6611, 0.0112], ["N", 0.8229, 0.9937, 0.0131], ["N", 0.6596, 0.1598, 0.0145], ["N", 0.836, 0.4982, 0.0142], ["N", 0.9964, 0.8414, 0.017], ["N", 0.9932, 0.3256, 0.0141], ["Ga", 0.1673, 0.6659, 0.0554], ["Ga", 0.3329, 0.9985, 0.0549], ["Ga", 0.1659, 0.1663, 0.0556], ["Ga", 0.3325, 0.4998, 0.0554], ["Ga", 0.5009, 0.8332, 0.0543], ["Ga", 0.4992, 0.3323, 0.0558], ["Ga", 0.6679, 0.6668, 0.0543], ["Ga", 0.8315, 0.9987, 0.0549], ["Ga", 0.6659, 0.1653, 0.0556], ["Ga", 0.8339, 0.5, 0.0556], ["Ga", 0.9995, 0.8347, 0.0571], ["Ga", 0.9989, 0.3321, 0.0555], ["N", 0.0, 0.5, 0.0691], ["N", 0.1667, 0.8333, 0.0691], ["N", 0.0, 0.0, 0.0691], ["N", 0.1667, 0.3333, 0.0691], ["N", 0.3333, 0.6667, 0.0691], ["N", 0.3333, 0.1667, 0.0691], ["N", 0.5, 0.5, 0.0691], ["N", 0.6667, 0.8333, 0.0691], ["N", 0.5, 0.0, 0.0691], ["N", 0.6667, 0.3333, 0.0691], ["N", 0.8333, 0.6667, 0.0691], ["N", 0.8333, 0.1667, 0.0691], ["Ga", 0.0, 0.5, 0.1108], ["Ga", 0.1667, 0.8333, 0.1108], ["Ga", 0.0, 0.0, 0.1108], ["Ga", 0.1667, 0.3333, 0.1108], ["Ga", 0.3333, 0.6667, 0.1108], ["Ga", 0.3333, 0.1667, 0.1108], ["Ga", 0.5, 0.5, 0.1108], ["Ga", 0.6667, 0.8333, 0.1108], ["Ga", 0.5, 0.0, 0.1108], ["Ga", 0.6667, 0.3333, 0.1108], ["Ga", 0.8333, 0.6667, 0.1108], ["Ga", 0.8333, 0.1667, 0.1108], ["N", 0.1667, 0.6667, 0.1245], ["N", 0.3333, 1.0, 0.1245], ["N", 0.1667, 0.1667, 0.1245], ["N", 0.3333, 0.5, 0.1245], ["N", 0.5, 0.8333, 0.1245], ["N", 0.5, 0.3333, 0.1245], ["N", 0.6667, 0.6667, 0.1245], ["N", 0.8333, 1.0, 0.1245], ["N", 0.6667, 0.1667, 0.1245], ["N", 0.8333, 0.5, 0.1245], ["N", 0.0, 0.8333, 0.1245], ["N", 1.0, 0.3333, 0.1245], ["Ga", 0.1667, 0.6667, 0.1662], ["Ga", 0.3333, 1.0, 0.1662], ["Ga", 0.1667, 0.1667, 0.1662], ["Ga", 0.3333, 0.5, 0.1662], ["Ga", 0.5, 0.8333, 0.1662], ["Ga", 0.5, 0.3333, 0.1662], ["Ga", 0.6667, 0.6667, 0.1662], ["Ga", 0.8333, 1.0, 0.1662], ["Ga", 0.6667, 0.1667, 0.1662], ["Ga", 0.8333, 0.5, 0.1662], ["Ga", 0.0, 0.8333, 0.1662], ["Ga", 1.0, 0.3333, 0.1662], ["N", 0.0, 0.5, 0.1799], ["N", 0.1667, 0.8333, 0.1799], ["N", 0.0, 0.0, 0.1799], ["N", 0.1667, 0.3333, 0.1799], ["N", 0.3333, 0.6667, 0.1799], ["N", 0.3333, 0.1667, 0.1799], ["N", 0.5, 0.5, 0.1799], ["N", 0.6667, 0.8333, 0.1799], ["N", 0.5, 0.0, 0.1799], ["N", 0.6667, 0.3333, 0.1799], ["N", 0.8333, 0.6667, 0.1799], ["N", 0.8333, 0.1667, 0.1799], ["Ga", 0.0, 0.5, 0.2216], ["Ga", 0.1667, 0.8333, 0.2216], ["Ga", 0.0, 0.0, 0.2216], ["Ga", 0.1667, 0.3333, 0.2216], ["Ga", 0.3333, 0.6667, 0.2216], ["Ga", 0.3333, 0.1667, 0.2216], ["Ga", 0.5, 0.5, 0.2216], ["Ga", 0.6667, 0.8333, 0.2216], ["Ga", 0.5, 0.0, 0.2216], ["Ga", 0.6667, 0.3333, 0.2216], ["Ga", 0.8333, 0.6667, 0.2216], ["Ga", 0.8333, 0.1667, 0.2216], ["N", 0.1667, 0.6667, 0.2353], ["N", 0.3333, 1.0, 0.2353], ["N", 0.1667, 0.1667, 0.2353], ["N", 0.3333, 0.5, 0.2353], ["N", 0.5, 0.8333, 0.2353], ["N", 0.5, 0.3333, 0.2353], ["N", 0.6667, 0.6667, 0.2353], ["N", 0.8333, 1.0, 0.2353], ["N", 0.6667, 0.1667, 0.2353], ["N", 0.8333, 0.5, 0.2353], ["N", 0.0, 0.8333, 0.2353], ["N", 1.0, 0.3333, 0.2353], ["H", 0.3333, 1.0, 0.2571], ["H", 0.1667, 0.1667, 0.2571], ["H", 0.3333, 0.5, 0.2571], ["H", 0.5, 0.8333, 0.2571], ["H", 0.6667, 0.6667, 0.2571], ["H", 0.6667, 0.1667, 0.2571], ["H", 0.8333, 0.5, 0.2571], ["H", 0.0, 0.8333, 0.2571], ["H", 1.0, 0.3333, 0.2571], ["O", 0.0051, 0.7267, 0.9717], ["O", 0.5264, 0.6677, 0.687], ["Mg", 0.1845, 0.4688, 0.7505], ["O", 0.1668, 0.0118, 0.6779], ["O", 0.366, 0.5431, 0.7322], ["O", 0.0391, 0.6663, 0.685], ["Ga", 0.5982, 0.9707, 0.7647], ["Ga", 0.6367, 0.9061, 0.8309], ["Ga", 0.3793, 0.3499, 0.7342], ["O", 0.6724, 0.208, 0.9148], ["O", 0.658, 0.4676, 0.8784], ["O", 0.5662, 0.2102, 0.6938], ["O", 0.854, 0.3697, 0.6864], ["Ga", 0.2611, 0.3949, 0.8456], ["Mg", 0.8274, 0.3435, 0.9415], ["O", 0.019, 0.4825, 0.961], ["Mg", 0.1596, 0.085, 0.7588], ["Ga", 0.4602, 0.6102, 0.942], ["O", 0.6701, 0.3252, 0.9642], ["Ga", 0.5359, 0.65, 0.7495], ["O", 0.4819, 0.027, 0.7524], ["O", 0.5647, 0.6502, 0.9082], ["Ga", 0.0749, 0.6658, 0.774], ["O", 0.1293, 0.9131, 0.7367], ["O", 0.9741, 0.9938, 0.9613], ["Ga", 0.0694, 0.415, 0.8137], ["O", 0.3073, 0.8757, 0.855], ["O", 0.9761, 0.6324, 0.8706], ["Mg", 0.6694, 0.1871, 0.6577], ["O", 0.2417, 0.7908, 0.7963], ["Mg", 0.839, 0.2745, 0.7642], ["O", 0.4393, 0.2888, 0.9181], ["O", 0.5158, 0.5245, 0.6378], ["Mg", 0.7118, 0.4888, 0.7777], ["Mg", 0.4709, 0.1561, 0.7793], ["O", 0.1418, 0.4645, 0.8516], ["Ga", 0.8575, 0.5169, 0.6596], ["O", 0.1455, 0.637, 0.7413], ["Ga", 0.3281, 0.0037, 0.6577], ["O", 0.8161, 0.1557, 0.9598], ["Mg", 0.3386, 0.8138, 0.9333], ["O", 0.5056, 0.1694, 0.8641], ["Ga", 0.6427, 0.0374, 0.9319], ["O", 0.0024, 0.495, 0.6381], ["Ga", 0.3606, 0.7172, 0.7993], ["O", 0.1241, 0.1445, 0.9196], ["Mg", 0.8421, 0.9394, 0.752], ["O", 0.3496, 0.1793, 0.6407], ["O", 0.4887, 0.9198, 0.9061], ["Mg", 0.1756, 0.7939, 0.7148], ["Ga", 0.662, 0.3014, 0.8826], ["O", 0.7078, 0.5089, 0.6896], ["O", 0.5193, 0.4801, 0.7649], ["O", 0.8887, 0.2435, 0.8066], ["O", 0.0008, 0.9972, 0.6351], ["O", 0.7848, 0.0055, 0.9148], ["Ga", 0.8246, 0.6081, 0.8935], ["O", 0.3022, 0.1387, 0.962], ["Mg", 0.1503, 0.8126, 0.8833], ["Ga", 0.0429, 0.9583, 0.7076], ["Ga", 0.5241, 0.6921, 0.6487], ["O", 0.3747, 0.3623, 0.6943], ["Ga", 0.0396, 0.6464, 0.9392], ["O", 0.3061, 0.2906, 0.8687], ["O", 0.478, 0.7323, 0.829], ["O", 0.4366, 0.4489, 0.8274], ["Ga", 0.719, 0.2088, 0.8259], ["O", 0.8175, 0.3192, 0.8611], ["Mg", 0.4733, 0.4442, 0.8949], ["Mg", 0.5047, 0.1985, 0.9433], ["Ga", 0.9671, 0.142, 0.9404], ["O", 0.852, 0.7863, 0.8981], ["Ga", 0.3454, 0.517, 0.6922], ["Ga", 0.4325, 0.0809, 0.7187], ["Mg", 0.1783, 0.6551, 0.6562], ["O", 0.1886, 0.8395, 0.6382], ["O", 0.6395, 0.789, 0.9565], ["O", 0.2458, 0.5295, 0.791], ["Ga", 0.1433, 0.1356, 0.8808], ["O", 0.9792, 0.1556, 0.6797], ["O", 0.2259, 0.2952, 0.7578], ["Mg", 0.0137, 0.8343, 0.6561], ["Mg", 0.4381, 0.2553, 0.8359], ["Ga", 0.8988, 0.789, 0.797], ["Mg", 0.1277, 0.9831, 0.9406], ["Mg", 0.0197, 0.4776, 0.882], ["Mg", 0.9451, 0.1827, 0.7186], ["O", 0.3467, 0.9329, 0.6942], ["Ga", 0.8596, 0.0038, 0.656], ["O", 0.7282, 0.3609, 0.7494], ["O", 0.1776, 0.5037, 0.6847], ["O", 0.9777, 0.1008, 0.8607], ["O", 0.3393, 0.6664, 0.959], ["Mg", 0.9723, 0.1149, 0.8168], ["O", 0.3591, 0.6846, 0.6378], ["Mg", 0.7164, 0.6911, 0.6977], ["O", 0.7123, 0.7543, 0.7378], ["O", 0.316, 0.0943, 0.8084], ["O", 0.139, 0.3065, 0.961], ["O", 0.9781, 0.3048, 0.9131], ["Mg", 0.5216, 0.374, 0.6623], ["O", 0.3814, 0.1855, 0.7432], ["O", 0.6843, 0.3593, 0.64], ["Ga", 0.2277, 0.9156, 0.8233], ["O", 0.4529, 0.4642, 0.9632], ["O", 0.1543, 0.604, 0.9135], ["Mg", 0.0128, 0.3306, 0.6575], ["O", 0.8804, 0.8627, 0.6845], ["O", 0.8653, 0.6644, 0.6382], ["O", 0.7556, 0.6148, 0.8134], ["O", 0.1633, 0.3217, 0.6373], ["Mg", 0.8499, 0.1552, 0.8815], ["O", 0.7718, 0.0729, 0.749], ["O", 0.0093, 0.0638, 0.7324], ["O", 0.8209, 0.1535, 0.6392], ["O", 0.1519, 0.2885, 0.8148], ["Mg", 0.9299, 0.8913, 0.8599], ["O", 0.7607, 0.8439, 0.8354], ["Mg", 0.3317, 0.4005, 0.7905], ["Ga", 0.1438, 0.449, 0.9335], ["O", 0.4954, 0.0023, 0.9583], ["O", 0.9153, 0.6768, 0.7697], ["Ga", 0.4782, 0.9928, 0.8716], ["O", 0.1262, 0.9687, 0.8735], ["O", 0.9944, 0.3534, 0.7381], ["O", 0.3067, 0.4529, 0.9194], ["O", 0.8669, 0.5268, 0.9225], ["O", 0.9908, 0.5226, 0.8026], ["Mg", 0.1671, 0.1692, 0.6571], ["Ga", 0.3041, 0.296, 0.9405], ["Ga", 0.7139, 0.3682, 0.7106], ["O", 0.9497, 0.9702, 0.7879], ["O", 0.5058, 0.7777, 0.771], ["O", 0.4975, 0.0325, 0.6402], ["O", 0.6628, 0.0442, 0.8571], ["Ga", 0.7242, 0.8127, 0.9193], ["O", 0.0292, 0.8169, 0.8258], ["O", 0.6229, 0.023, 0.8036], ["Mg", 0.9167, 0.6008, 0.8309], ["Mg", 0.604, 0.6385, 0.829], ["Mg", 0.0272, 0.5035, 0.7091], ["O", 0.6886, 0.8532, 0.6381], ["O", 0.6198, 0.286, 0.808], ["O", 0.1718, 0.8387, 0.9266]]}, "structure_after_r2scan": {"lattice_angstrom": [[9.567, 5.524, 0.0], [-9.567, 5.524, 0.0], [0.0, 0.0, 46.872]], "sites_fractional": [["Ga", 0.0015, 0.5, 0.5978], ["Ga", 0.173, 0.8371, 0.5978], ["Ga", 0.0069, 0.0047, 0.5964], ["Ga", 0.1719, 0.3359, 0.5993], ["Ga", 0.3394, 0.6705, 0.5979], ["Ga", 0.34, 0.1716, 0.5998], ["Ga", 0.5044, 0.5046, 0.598], ["Ga", 0.6781, 0.8433, 0.5974], ["Ga", 0.5029, 0.0054, 0.6004], ["Ga", 0.6722, 0.3403, 0.5992], ["Ga", 0.8386, 0.6683, 0.5991], ["Ga", 0.8359, 0.169, 0.5992], ["N", 0.1708, 0.6684, 0.5852], ["N", 0.3381, 0.0048, 0.585], ["N", 0.175, 0.1709, 0.5846], ["N", 0.3372, 0.5033, 0.5846], ["N", 0.5073, 0.8406, 0.5855], ["N", 0.5048, 0.3377, 0.5854], ["N", 0.6737, 0.6728, 0.5851], ["N", 0.8405, 0.0072, 0.5841], ["N", 0.67, 0.1712, 0.5858], ["N", 0.837, 0.5027, 0.5843], ["N", 0.0048, 0.8351, 0.5847], ["N", 0.0027, 0.334, 0.585], ["Ga", 0.1671, 0.6667, 0.5433], ["Ga", 0.3343, 0.0012, 0.5435], ["Ga", 0.1686, 0.1678, 0.5433], ["Ga", 0.3334, 0.5, 0.5433], ["Ga", 0.5009, 0.8349, 0.5436], ["Ga", 0.5004, 0.3335, 0.5436], ["Ga", 0.6679, 0.6674, 0.5434], ["Ga", 0.8342, 0.0014, 0.5428], ["Ga", 0.667, 0.1673, 0.5439], ["Ga", 0.8335, 0.5001, 0.5432], ["Ga", 0.0004, 0.833, 0.5432], ["Ga", 0.0003, 0.333, 0.5435], ["N", 0.0, 0.5, 0.5295], ["N", 0.1667, 0.8333, 0.5295], ["N", 0.0, 0.0, 0.5295], ["N", 0.1667, 0.3333, 0.5295], ["N", 0.3333, 0.6667, 0.5295], ["N", 0.3333, 0.1667, 0.5295], ["N", 0.5, 0.5, 0.5295], ["N", 0.6667, 0.8333, 0.5295], ["N", 0.5, 0.0, 0.5295], ["N", 0.6667, 0.3333, 0.5295], ["N", 0.8333, 0.6667, 0.5295], ["N", 0.8333, 0.1667, 0.5295], ["Ga", 0.0, 0.5, 0.4878], ["Ga", 0.1667, 0.8333, 0.4878], ["Ga", 0.0, 0.0, 0.4878], ["Ga", 0.1667, 0.3333, 0.4878], ["Ga", 0.3333, 0.6667, 0.4878], ["Ga", 0.3333, 0.1667, 0.4878], ["Ga", 0.5, 0.5, 0.4878], ["Ga", 0.6667, 0.8333, 0.4878], ["Ga", 0.5, 0.0, 0.4878], ["Ga", 0.6667, 0.3333, 0.4878], ["Ga", 0.8333, 0.6667, 0.4878], ["Ga", 0.8333, 0.1667, 0.4878], ["N", 0.1667, 0.6667, 0.4741], ["N", 0.3333, 1.0, 0.4741], ["N", 0.1667, 0.1667, 0.4741], ["N", 0.3333, 0.5, 0.4741], ["N", 0.5, 0.8333, 0.4741], ["N", 0.5, 0.3333, 0.4741], ["N", 0.6667, 0.6667, 0.4741], ["N", 0.8333, 1.0, 0.4741], ["N", 0.6667, 0.1667, 0.4741], ["N", 0.8333, 0.5, 0.4741], ["N", 0.0, 0.8333, 0.4741], ["N", 1.0, 0.3333, 0.4741], ["Ga", 0.1667, 0.6667, 0.4324], ["Ga", 0.3333, 1.0, 0.4324], ["Ga", 0.1667, 0.1667, 0.4324], ["Ga", 0.3333, 0.5, 0.4324], ["Ga", 0.5, 0.8333, 0.4324], ["Ga", 0.5, 0.3333, 0.4324], ["Ga", 0.6667, 0.6667, 0.4324], ["Ga", 0.8333, 1.0, 0.4324], ["Ga", 0.6667, 0.1667, 0.4324], ["Ga", 0.8333, 0.5, 0.4324], ["Ga", 0.0, 0.8333, 0.4324], ["Ga", 1.0, 0.3333, 0.4324], ["N", 0.0, 0.5, 0.4187], ["N", 0.1667, 0.8333, 0.4187], ["N", 0.0, 0.0, 0.4187], ["N", 0.1667, 0.3333, 0.4187], ["N", 0.3333, 0.6667, 0.4187], ["N", 0.3333, 0.1667, 0.4187], ["N", 0.5, 0.5, 0.4187], ["N", 0.6667, 0.8333, 0.4187], ["N", 0.5, 0.0, 0.4187], ["N", 0.6667, 0.3333, 0.4187], ["N", 0.8333, 0.6667, 0.4187], ["N", 0.8333, 0.1667, 0.4187], ["Ga", 0.0, 0.5, 0.377], ["Ga", 0.1667, 0.8333, 0.377], ["Ga", 0.0, 0.0, 0.377], ["Ga", 0.1667, 0.3333, 0.377], ["Ga", 0.3333, 0.6667, 0.377], ["Ga", 0.3333, 0.1667, 0.377], ["Ga", 0.5, 0.5, 0.377], ["Ga", 0.6667, 0.8333, 0.377], ["Ga", 0.5, 0.0, 0.377], ["Ga", 0.6667, 0.3333, 0.377], ["Ga", 0.8333, 0.6667, 0.377], ["Ga", 0.8333, 0.1667, 0.377], ["N", 0.1667, 0.6667, 0.3633], ["N", 0.3333, 1.0, 0.3633], ["N", 0.1667, 0.1667, 0.3633], ["N", 0.3333, 0.5, 0.3633], ["N", 0.5, 0.8333, 0.3633], ["N", 0.5, 0.3333, 0.3633], ["N", 0.6667, 0.6667, 0.3633], ["N", 0.8333, 1.0, 0.3633], ["N", 0.6667, 0.1667, 0.3633], ["N", 0.8333, 0.5, 0.3633], ["N", 0.0, 0.8333, 0.3633], ["N", 1.0, 0.3333, 0.3633], ["H", 0.3333, 1.0, 0.3415], ["H", 0.1667, 0.1667, 0.3415], ["H", 0.3333, 0.5, 0.3415], ["H", 0.5, 0.8333, 0.3415], ["H", 0.6667, 0.6667, 0.3415], ["H", 0.6667, 0.1667, 0.3415], ["H", 0.8333, 0.5, 0.3415], ["H", 0.0, 0.8333, 0.3415], ["H", 1.0, 0.3333, 0.3415], ["Ga", 0.9994, 0.4946, 0.9999], ["Ga", 0.1466, 0.8212, 0.0017], ["Ga", 0.9906, 0.0002, 0.0005], ["Ga", 0.1602, 0.3298, 0.0009], ["Ga", 0.3313, 0.6659, 0.9989], ["Ga", 0.3219, 0.1576, 0.0008], ["Ga", 0.4942, 0.4906, 0.0008], ["Ga", 0.6631, 0.8253, 0.9974], ["Ga", 0.4969, 0.9974, 0.9982], ["Ga", 0.663, 0.3315, 0.0008], ["Ga", 0.8491, 0.6711, 0.0006], ["Ga", 0.8228, 0.1615, 0.9999], ["N", 0.1645, 0.6634, 0.0133], ["N", 0.3242, 0.9888, 0.0122], ["N", 0.1599, 0.1643, 0.0143], ["N", 0.3282, 0.4989, 0.0137], ["N", 0.4992, 0.8309, 0.0121], ["N", 0.4919, 0.3243, 0.0143], ["N", 0.6697, 0.6607, 0.0114], ["N", 0.8219, 0.9945, 0.0133], ["N", 0.6594, 0.1617, 0.0142], ["N", 0.835, 0.4992, 0.0135], ["N", 0.9958, 0.8413, 0.0167], ["N", 0.9924, 0.3267, 0.014], ["Ga", 0.167, 0.666, 0.0553], ["Ga", 0.3328, 0.9985, 0.0548], ["Ga", 0.1657, 0.1663, 0.0556], ["Ga", 0.3322, 0.5001, 0.0553], ["Ga", 0.5004, 0.8335, 0.0544], ["Ga", 0.499, 0.3321, 0.0555], ["Ga", 0.6678, 0.6666, 0.0544], ["Ga", 0.8314, 0.9991, 0.055], ["Ga", 0.6658, 0.1656, 0.0553], ["Ga", 0.8337, 0.4999, 0.0553], ["Ga", 0.9994, 0.8348, 0.057], ["Ga", 0.9988, 0.3322, 0.0554], ["N", 0.0, 0.5, 0.0691], ["N", 0.1667, 0.8333, 0.0691], ["N", 0.0, 0.0, 0.0691], ["N", 0.1667, 0.3333, 0.0691], ["N", 0.3333, 0.6667, 0.0691], ["N", 0.3333, 0.1667, 0.0691], ["N", 0.5, 0.5, 0.0691], ["N", 0.6667, 0.8333, 0.0691], ["N", 0.5, 0.0, 0.0691], ["N", 0.6667, 0.3333, 0.0691], ["N", 0.8333, 0.6667, 0.0691], ["N", 0.8333, 0.1667, 0.0691], ["Ga", 0.0, 0.5, 0.1108], ["Ga", 0.1667, 0.8333, 0.1108], ["Ga", 0.0, 0.0, 0.1108], ["Ga", 0.1667, 0.3333, 0.1108], ["Ga", 0.3333, 0.6667, 0.1108], ["Ga", 0.3333, 0.1667, 0.1108], ["Ga", 0.5, 0.5, 0.1108], ["Ga", 0.6667, 0.8333, 0.1108], ["Ga", 0.5, 0.0, 0.1108], ["Ga", 0.6667, 0.3333, 0.1108], ["Ga", 0.8333, 0.6667, 0.1108], ["Ga", 0.8333, 0.1667, 0.1108], ["N", 0.1667, 0.6667, 0.1245], ["N", 0.3333, 1.0, 0.1245], ["N", 0.1667, 0.1667, 0.1245], ["N", 0.3333, 0.5, 0.1245], ["N", 0.5, 0.8333, 0.1245], ["N", 0.5, 0.3333, 0.1245], ["N", 0.6667, 0.6667, 0.1245], ["N", 0.8333, 1.0, 0.1245], ["N", 0.6667, 0.1667, 0.1245], ["N", 0.8333, 0.5, 0.1245], ["N", 0.0, 0.8333, 0.1245], ["N", 1.0, 0.3333, 0.1245], ["Ga", 0.1667, 0.6667, 0.1662], ["Ga", 0.3333, 1.0, 0.1662], ["Ga", 0.1667, 0.1667, 0.1662], ["Ga", 0.3333, 0.5, 0.1662], ["Ga", 0.5, 0.8333, 0.1662], ["Ga", 0.5, 0.3333, 0.1662], ["Ga", 0.6667, 0.6667, 0.1662], ["Ga", 0.8333, 1.0, 0.1662], ["Ga", 0.6667, 0.1667, 0.1662], ["Ga", 0.8333, 0.5, 0.1662], ["Ga", 0.0, 0.8333, 0.1662], ["Ga", 1.0, 0.3333, 0.1662], ["N", 0.0, 0.5, 0.1799], ["N", 0.1667, 0.8333, 0.1799], ["N", 0.0, 0.0, 0.1799], ["N", 0.1667, 0.3333, 0.1799], ["N", 0.3333, 0.6667, 0.1799], ["N", 0.3333, 0.1667, 0.1799], ["N", 0.5, 0.5, 0.1799], ["N", 0.6667, 0.8333, 0.1799], ["N", 0.5, 0.0, 0.1799], ["N", 0.6667, 0.3333, 0.1799], ["N", 0.8333, 0.6667, 0.1799], ["N", 0.8333, 0.1667, 0.1799], ["Ga", 0.0, 0.5, 0.2216], ["Ga", 0.1667, 0.8333, 0.2216], ["Ga", 0.0, 0.0, 0.2216], ["Ga", 0.1667, 0.3333, 0.2216], ["Ga", 0.3333, 0.6667, 0.2216], ["Ga", 0.3333, 0.1667, 0.2216], ["Ga", 0.5, 0.5, 0.2216], ["Ga", 0.6667, 0.8333, 0.2216], ["Ga", 0.5, 0.0, 0.2216], ["Ga", 0.6667, 0.3333, 0.2216], ["Ga", 0.8333, 0.6667, 0.2216], ["Ga", 0.8333, 0.1667, 0.2216], ["N", 0.1667, 0.6667, 0.2353], ["N", 0.3333, 1.0, 0.2353], ["N", 0.1667, 0.1667, 0.2353], ["N", 0.3333, 0.5, 0.2353], ["N", 0.5, 0.8333, 0.2353], ["N", 0.5, 0.3333, 0.2353], ["N", 0.6667, 0.6667, 0.2353], ["N", 0.8333, 1.0, 0.2353], ["N", 0.6667, 0.1667, 0.2353], ["N", 0.8333, 0.5, 0.2353], ["N", 0.0, 0.8333, 0.2353], ["N", 1.0, 0.3333, 0.2353], ["H", 0.3333, 1.0, 0.2571], ["H", 0.1667, 0.1667, 0.2571], ["H", 0.3333, 0.5, 0.2571], ["H", 0.5, 0.8333, 0.2571], ["H", 0.6667, 0.6667, 0.2571], ["H", 0.6667, 0.1667, 0.2571], ["H", 0.8333, 0.5, 0.2571], ["H", 0.0, 0.8333, 0.2571], ["H", 1.0, 0.3333, 0.2571], ["O", 0.0079, 0.7342, 0.9701], ["O", 0.5236, 0.6666, 0.6863], ["Mg", 0.1801, 0.4715, 0.7486], ["O", 0.169, 0.0118, 0.6787], ["O", 0.3602, 0.539, 0.7298], ["O", 0.0368, 0.6689, 0.6841], ["Ga", 0.5992, 0.9718, 0.7642], ["Ga", 0.6241, 0.8985, 0.8323], ["Ga", 0.3752, 0.3529, 0.7316], ["O", 0.6746, 0.206, 0.9123], ["O", 0.6501, 0.4733, 0.878], ["O", 0.5619, 0.208, 0.6921], ["O", 0.8488, 0.3725, 0.6856], ["Ga", 0.255, 0.3995, 0.8439], ["Mg", 0.8232, 0.3405, 0.9408], ["O", 0.0138, 0.4842, 0.9603], ["Mg", 0.1832, 0.091, 0.7577], ["Ga", 0.4499, 0.6046, 0.9427], ["O", 0.6653, 0.3256, 0.9629], ["Ga", 0.5293, 0.6486, 0.7473], ["O", 0.4926, 0.0388, 0.7509], ["O", 0.554, 0.6498, 0.909], ["Ga", 0.0757, 0.6783, 0.7721], ["O", 0.1471, 0.9156, 0.7363], ["O", 0.9658, 0.9908, 0.9613], ["Ga", 0.0651, 0.4206, 0.8117], ["O", 0.3005, 0.8916, 0.8522], ["O", 0.9674, 0.6384, 0.8689], ["Mg", 0.6695, 0.187, 0.6571], ["O", 0.2522, 0.7999, 0.7916], ["Mg", 0.8339, 0.2767, 0.763], ["O", 0.4311, 0.2853, 0.9175], ["O", 0.5146, 0.5247, 0.6371], ["Mg", 0.719, 0.5183, 0.7715], ["Mg", 0.4865, 0.1787, 0.7753], ["O", 0.1372, 0.4726, 0.8493], ["Ga", 0.8546, 0.5158, 0.6584], ["O", 0.1401, 0.635, 0.7399], ["Ga", 0.3293, 0.0033, 0.657], ["O", 0.8144, 0.1575, 0.9598], ["Mg", 0.3156, 0.7909, 0.9275], ["O", 0.4939, 0.1772, 0.8641], ["Ga", 0.6289, 0.0328, 0.9307], ["O", 0.0001, 0.4939, 0.6374], ["Ga", 0.3583, 0.7152, 0.7962], ["O", 0.113, 0.1395, 0.9191], ["Mg", 0.8336, 0.9328, 0.7529], ["O", 0.3494, 0.1781, 0.6402], ["O", 0.4739, 0.9219, 0.9046], ["Mg", 0.1812, 0.7913, 0.7133], ["Ga", 0.6543, 0.3069, 0.882], ["O", 0.6981, 0.5062, 0.689], ["O", 0.5148, 0.479, 0.7624], ["O", 0.8834, 0.2506, 0.8053], ["O", 0.0037, 0.999, 0.6355], ["O", 0.7696, 0.9987, 0.9146], ["Ga", 0.8185, 0.6107, 0.893], ["O", 0.2929, 0.134, 0.9617], ["Mg", 0.1334, 0.8282, 0.8783], ["Ga", 0.0449, 0.952, 0.7087], ["Ga", 0.5251, 0.6934, 0.6482], ["O", 0.3613, 0.3568, 0.6914], ["Ga", 0.0321, 0.6463, 0.9376], ["O", 0.2918, 0.2996, 0.8693], ["O", 0.4683, 0.7257, 0.8263], ["O", 0.4292, 0.4427, 0.8255], ["Ga", 0.7141, 0.2049, 0.8256], ["O", 0.8103, 0.3246, 0.8605], ["Mg", 0.4623, 0.4428, 0.8951], ["Mg", 0.4948, 0.1952, 0.9435], ["Ga", 0.9609, 0.1408, 0.9408], ["O", 0.847, 0.7856, 0.9025], ["Ga", 0.3399, 0.5166, 0.6898], ["Ga", 0.4301, 0.077, 0.7172], ["Mg", 0.1753, 0.6547, 0.6554], ["O", 0.1885, 0.8401, 0.6376], ["O", 0.6313, 0.7834, 0.958], ["O", 0.2419, 0.5276, 0.7887], ["Ga", 0.1277, 0.145, 0.8798], ["O", 0.9809, 0.1557, 0.6809], ["O", 0.2226, 0.2928, 0.7555], ["Mg", 0.0147, 0.8335, 0.6564], ["Mg", 0.4409, 0.2575, 0.8322], ["Ga", 0.8994, 0.7923, 0.7966], ["Mg", 0.1143, 0.9743, 0.94], ["Mg", 0.0155, 0.4842, 0.8805], ["Mg", 0.952, 0.177, 0.7207], ["O", 0.3509, 0.9286, 0.6926], ["Ga", 0.8639, 0.005, 0.6567], ["O", 0.72, 0.3634, 0.7485], ["O", 0.1718, 0.5042, 0.6837], ["O", 0.9575, 0.1142, 0.8613], ["O", 0.3326, 0.6671, 0.9584], ["Mg", 0.9616, 0.1213, 0.8171], ["O", 0.3576, 0.6826, 0.6375], ["Mg", 0.715, 0.6909, 0.6969], ["O", 0.7091, 0.7469, 0.7372], ["O", 0.312, 0.1021, 0.8019], ["O", 0.1331, 0.3035, 0.9612], ["O", 0.9721, 0.3037, 0.9134], ["Mg", 0.5186, 0.372, 0.6612], ["O", 0.3863, 0.1923, 0.7398], ["O", 0.6832, 0.3591, 0.6391], ["Ga", 0.235, 0.923, 0.8175], ["O", 0.4478, 0.4599, 0.9632], ["O", 0.1499, 0.6004, 0.9129], ["Mg", 0.0112, 0.3291, 0.6578], ["O", 0.8829, 0.862, 0.685], ["O", 0.8645, 0.6655, 0.6378], ["O", 0.753, 0.6187, 0.8109], ["O", 0.1623, 0.3211, 0.6375], ["Mg", 0.8308, 0.1644, 0.8832], ["O", 0.7716, 0.0726, 0.7475], ["O", 0.0094, 0.0504, 0.7352], ["O", 0.8236, 0.1543, 0.6393], ["O", 0.1443, 0.2892, 0.8136], ["Mg", 0.8935, 0.9072, 0.8673], ["O", 0.7294, 0.8231, 0.8438], ["Mg", 0.323, 0.3953, 0.7889], ["Ga", 0.1352, 0.4452, 0.9336], ["O", 0.4954, 0.0093, 0.9581], ["O", 0.9169, 0.6918, 0.766], ["Ga", 0.4676, 0.0012, 0.8707], ["O", 0.0944, 0.9737, 0.8697], ["O", 0.9897, 0.3518, 0.737], ["O", 0.2984, 0.4496, 0.9199], ["O", 0.8639, 0.5223, 0.9202], ["O", 0.9908, 0.5305, 0.7995], ["Mg", 0.1742, 0.1751, 0.6588], ["Ga", 0.2947, 0.2905, 0.9403], ["Ga", 0.7058, 0.366, 0.7094], ["O", 0.9028, 0.9557, 0.7921], ["O", 0.4993, 0.7771, 0.7675], ["O", 0.4982, 0.0334, 0.6393], ["O", 0.6491, 0.0472, 0.856], ["Ga", 0.7129, 0.8081, 0.9218], ["O", 0.0426, 0.8099, 0.8196], ["O", 0.629, 0.0164, 0.803], ["Mg", 0.914, 0.6018, 0.8288], ["Mg", 0.5978, 0.6307, 0.8295], ["Mg", 0.0203, 0.5025, 0.7082], ["O", 0.6912, 0.8541, 0.6382], ["O", 0.6108, 0.275, 0.8084], ["O", 0.1581, 0.8354, 0.922]]}, "definitions": "The barrier for holes is the channel's valence edge less the insulator's, and that for electrons is the insulator's conduction edge less the channel's. By our own rule, the glass's valence edge passes over one filled level for every 20 anions, which in oxides usually puts it 0.2 to 0.7 eV under the highest, and with nitrogen can put it further. Its conduction edge passes over up to as many empty levels that are spread over fewer than ten atoms.", "notes_on_the_results": {"known_limit": "Against 12 measured cases on GaN and SiC, ten of this method's conduction edges were within about 0.8 eV, as often high as low. MgO's was about 3 eV too low, and that of an oxide of Al and Ti 1.5 eV too high. So a change in the barrier for electrons between insulators was no better than predicting none. "}, "run_times": ["r²SCAN and HSE06 on the channel's crystal (4 atoms): 11 s on 16 vCPUs (Intel Xeon).", "melt, quench and vibrations of the glass with PET-MAD, 6 runs (126 atoms): 2,463 to 2,593 s each on 4 vCPUs (AMD EPYC).", "r²SCAN relaxation of the glass in the DFT code, 6 runs (126 atoms): 100 to 519 s each on 16 vCPUs (AMD EPYC).", "levels of the glass in the DFT code, once with HSE06 and twice with dielectric-dependent PBE0, 6 runs (126 atoms): 366 to 614 s each on 16 vCPUs (AMD EPYC, Intel Xeon).", "melt and quench of the insulator on the channel with PET-MAD, 10 runs (312 atoms): 720 to 2,148 s each on 16 vCPUs (AMD EPYC, Intel Xeon).", "r²SCAN relaxation of the stack in the DFT code, 10 runs (402 atoms): 338 to 691 s each on 16 vCPUs (AMD EPYC, Intel Xeon)."]}